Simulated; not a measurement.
{"formula": "Ba2VO4", "space_group": "P2_1/c", "property": "magnetic ordering temperature, exchange couplings and magnons", "method": {"name": "r²SCAN+U (U = 1 eV on V) fit to collinear orders' energies, with a classical Monte Carlo", "program": "The DFT code and UppASD 6.0.2", "known_error": "On oxides and fluorides with a U it was mostly too low, and came within a quarter of the measured ordering temperature for 7 of 9 in our first test but only 1 of 11 in a second, where it gave 0.1 to 2 times the measured one, and it was far too high for a ferromagnetic iodide."}, "notes": ["These values belong to the calculated collinear order, which may well not be the real one, and another order would have others.", "The couplings are from the energies of collinear orders, with the relaxed crystal held. 21 runs were made, in cells of up to 56 atoms. The k-meshes have 12 to 24 points.", "The model leaves out anisotropy, which can hold a collinear order against a small gain.", "The Curie–Weiss temperature is much rougher than an ordering temperature, and can have the wrong sign where couplings compete.", "A coupling's neighbours are the number of such pairs that an atom of its first site has, on average.", "With the same couplings, quantum spins S would have mean-field and Curie–Weiss temperatures (S + 1)/S times as large as these classical ones.", "With a U the couplings and magnons may still be too strong. Classical spins order too low, which can hide that in the temperature.", "The remaining notes are on the crystal's structure and ground state.", "r²SCAN+U can choose the wrong magnetic order, or give one to a crystal that really has none.", "A U can give moments to a compound with one d electron that really has none, as it does the metal SrVO₃, and VO₂, whose ions really pair."], "caution": "Some of these results are doubtful; see the notes after them.", "values": {"neel_temperature_K": null, "mean_field_temperature_K": null, "curie_weiss_temperature_K": 1.2, "model_keeps_the_order": false, "magnon_bandwidth_meV": null, "mean_spins_with_what_they_induce_μB": {"V": 1.0}, "chief_couplings": [{"pair": "V–V", "distance_Å": 4.72, "neighbours": 1, "spins": "opposed", "J_meV": -0.8}, {"pair": "V–V", "distance_Å": 5.0, "neighbours": 1, "spins": "opposed", "J_meV": -0.07}, {"pair": "V–V", "distance_Å": 5.18, "neighbours": 2, "spins": "parallel", "J_meV": 0.16}, {"pair": "V–V", "distance_Å": 5.44, "neighbours": 1, "spins": "opposed", "J_meV": 0.19}, {"pair": "V–V", "distance_Å": 5.68, "neighbours": 1, "spins": "opposed", "J_meV": 0.02}, {"pair": "V–V", "distance_Å": 5.84, "neighbours": 2, "spins": "opposed", "J_meV": 0.27}, {"pair": "V–V", "distance_Å": 6.13, "neighbours": 2, "spins": "parallel", "J_meV": 0.05}, {"pair": "V–V", "distance_Å": 6.19, "neighbours": 2, "spins": "opposed", "J_meV": -0.05}, {"pair": "V–V", "distance_Å": 7.69, "neighbours": 2, "spins": "parallel", "J_meV": -0.01}, {"pair": "V–V", "distance_Å": 7.85, "neighbours": 2, "spins": "parallel", "J_meV": 0.0}, {"pair": "V–V", "distance_Å": 7.93, "neighbours": 2, "spins": "parallel", "J_meV": 0.08}, {"pair": "V–V", "distance_Å": 9.27, "neighbours": 2, "spins": "opposed", "J_meV": 0.0}]}, "structure": {"cell": {"a": 6.129, "b": 7.69, "c": 11.643, "beta": 117.85}, "sites": [["Ba", "4e", 0.0266, 0.0043, 0.3029], ["Ba", "4e", 0.3154, 0.6564, 0.575], ["V", "4e", 0.3401, 0.2193, 0.5816], ["O", "4e", 0.1421, 0.178, 0.1353], ["O", "4e", 0.2467, 0.1739, 0.9268], ["O", "4e", 0.2905, 0.5078, 0.0825], ["O", "4e", 0.3358, 0.7407, 0.3316]], "relaxed_in": "r²SCAN+U (U = 1 eV on V)", "starting_structure": "a guess, made by putting other elements into another crystal's structure, and relaxing or resizing it with learned potentials"}, "ground_state": {"method": "r²SCAN+U", "program": "dft", "energy_above_hull_meV_per_atom": 0, "magnetic_order": "antiferromagnetic", "kind_of_order_is_decided_in_this_method": false}, "notes_on_the_results": {"notes": ["They are fitted to E = −Σ J e·e over pairs of unit vectors, so a positive J favours parallel spins. There are 12 couplings, out to 9.3 Å, which take in those of longer bonds. The fit has no separate term for one bond within that reach, at 8.12 Å, so its coupling is either missing or taken in by others. The fit misses the energies by 0.00 meV per spin, where those energies span 1.3 meV per spin. One of the orders lies 0.20 meV per spin below the calculated order.", "All of one atom's couplings add up to: V +0.79 meV. In such a sum each counts as positive where it favours this order. In the model, parallel spins lie 0.24 meV per spin above this order, with the structure held.", "Cooled in UppASD, the model ends in a spiral or canted state, 0.25 meV per spin below this order. That gain is 39.1% of the cooled state's energy. In that state the V–V pairs at 5.44 Å that are opposed in this order have a mean cosine of +1.00, and the V–V pairs at 5.84 Å that are opposed in this order have a mean cosine of +0.22.", "In a classical Monte Carlo (UppASD) the cooled state orders at 1.8 K, against 5.0 K in mean field. Since that state isn't the collinear order that was calculated, neither of its temperatures is given as a value.", "The remaining notes are on the crystal's structure and ground state.", "The crystal's relaxation began in space group Pna2_1 with 28 atoms in the primitive cell, and didn't keep that symmetry.", "The lowest calculated mixture of competing phases rests on the fitted energy of V, with which that metal's compounds are usually off by 0.1 eV for each of its atoms, and seldom by over 0.3. Alloys and other metal-rich compounds of V are left out in r²SCAN+U, and one of them might lower the mixture.", "The magnetic order is undecided, since the lowest states are too close to rank with confidence.", "The gap depends on the order: in r²SCAN+U and on the same k-points, another state, with a net moment of 1.0 μB per formula unit, has a gap that is 0.13 eV narrower."]}, "run_times": {"this_property": ["r²SCAN+U single point, 21 runs (spin-polarised): from 17 s (28 atoms, 24 k-points) to 48 s (56 atoms, 12 k-points) on 16 vCPUs (AMD EPYC), summing to 10 min.", "UppASD, classical Heisenberg Monte Carlo temperature scan with the model's ground state (4 spins and 40 couplings per cell, supercells of some thousands of spins): 41 s on 16 vCPUs (AMD EPYC).", "Together these used 2.8 vCPU-hours."]}}